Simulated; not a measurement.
{"formula": "C4H6CaN6O8P2", "space_group": "P2_1/c", "property": "effective masses", "method": {"name": "r²SCAN+rVV10 without spin–orbit coupling or phonons, as the bare bands' conductivity masses, averaged over each edge's carriers at 300 K", "program": "The DFT code and BoltzTraP2 26.3.1"}, "notes": ["The layers lie in the bc plane.", "A carrier's mass is the harmonic mean over directions.", "The distance to the next band is the least at one k-point, among the states within 0.1 eV of the edge.", "A density-of-states mass gives the effective density of states at 300 K, and can lie under the conductivity mass where a band isn't parabolic.", "Values are capped at 50 mₑ. A heavier mass is only rough, and the interpolation's noise can make it far too light.", "Coordinates of k are in the reciprocal axes of the conventional cell.", "The remaining notes are on the crystal's structure and ground state.", "The gap in r²SCAN+rVV10 is typically 20 to 30% too narrow, by our tests."], "caution": "Some of these results are doubtful; see the notes after them.", "values": {"electron_mass_mₑ": 8.6, "electron_masses_by_direction_mₑ": {"along a": 5.5, "along b": 6.5, "normal to the ab plane": "over 50"}, "electron_mass_within_layers_mₑ": 9.4, "electron_density_of_states_mass_mₑ": 9.3, "effective_density_of_conduction_states_at_300_K_per_cm3": 7.2e+20, "conduction_bottom_at": "zone-boundary point k = (0.5, 0.5, −0.5)", "distance_to_the_next_conduction_band_eV": 0.0, "hole_mass_mₑ": 24, "hole_masses_by_direction_mₑ": {"along b": 16, "at 6° from the normal to the bc plane": 29, "at 6° from c": 34}, "hole_mass_within_layers_mₑ": 22, "hole_density_of_states_mass_mₑ": 17, "effective_density_of_valence_states_at_300_K_per_cm3": 1.8e+21, "valence_top_at": "zone-boundary point k = (0, 0.5, 0.5)", "distance_to_the_next_valence_band_eV": 0.0}, "structure": {"cell": {"a": 9.984, "b": 5.206, "c": 13.779, "beta": 122.67}, "sites": [["Ca", "2a", 0, 0, 0], ["C", "4e", 0.2406, 0.1253, 0.9175], ["C", "4e", 0.4093, 0.2072, 0.3502], ["P", "4e", 0.165, -0.0168, 0.706], ["O", "4e", 0.0338, 0.1635, 0.626], ["O", "4e", 0.1665, 0.7782, 0.1639], ["O", "4e", 0.2196, 0.1298, -0.002], ["O", "4e", 0.476, 0.5681, 0.1237], ["N", "4e", 0.1678, 0.5435, 0.3292], ["N", "4e", 0.3441, 0.1249, 0.761], ["N", "4e", 0.3439, 0.2016, 0.4168], ["H", "4e", 0.0948, 0.6733, 0.3353], ["H", "4e", 0.4002, 0.1027, 0.7176], ["H", "4e", 0.3951, 0.0831, 0.4882]], "relaxed_in": "r²SCAN+rVV10", "starting_structure": "a calculated one from the Materials Cloud three-dimensional crystals database, as copied in the data set Massive Atomic Diversity"}, "ground_state": {"method": "r²SCAN+rVV10", "program": "dft", "energy_above_hull_meV_per_atom": 66, "magnetic_order": "none"}, "notes_on_the_results": {"notes": ["Electrons, whose edge lies at the zone-boundary point k = (0.5, 0.5, −0.5): 5.52 mₑ along a, 6.54 along b and 77 normal to the ab plane, with a harmonic mean of 8.65. Within the layers the mass runs from 6.54 mₑ along b to 16.6 along c, with a harmonic mean of 9.40. Their density-of-states mass, with all bands and valleys, is 9.34 mₑ. Two bands meet at the edge, to within 5 meV.", "Two bands meet at the valence top, to within 5 meV.", "HSE06 puts the valence top at Γ, so the holes' masses may differ from these."], "on_the_method": {"known_error": "We have no test on bands as narrow as its electrons' and holes', whose masses depend strongly on the functional, and whose real carriers often hop as small polarons."}}, "run_times": {"this_property": ["r²SCAN+rVV10 single point with band energies, 4 runs (54 atoms, 18 k-points): from 23 s (bands at 33 k-points) to 2.1 min (bands at 320 k-points) on 16 vCPUs (AMD EPYC), summing to 5.2 min.", "BoltzTraP2, band interpolation and Boltzmann transport (54 atoms, 16 bands, 191 irreducible k-points): 3 s on 4 vCPUs (AMD EPYC).", "Together these used 83 vCPU-minutes."]}}